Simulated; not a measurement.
{"formula": "YSc2Zr", "space_group": "Amm2", "property": "electric field gradients and quadrupole couplings", "method": {"name": "r²SCAN", "program": "dft", "known_error": "In our tests on 74 crystals, 83 quadrupole couplings of various elements lay typically 10% from the measured ones, and within 25% four times in five, though small ones can be far off."}, "notes": ["The gradients are for atoms at rest. Vzz is the tensor's principal value of largest size. A coupling is the size of eQVzz/h, for the isotope's tabulated quadrupole moment Q (Stone, IAEA, INDC(NDS)-0833, 2021). A site's number counts its element's sites in the structure's order."], "caution": "Some of these results are doubtful; see the notes after them.", "values": {"sites": {"Y": {"Vzz_1e21_V_per_m2": 2.96, "asymmetry": 0.17}, "Sc1": {"Vzz_1e21_V_per_m2": -1.27, "asymmetry": 0.81, "Vzz_axis": "along a", "isotope": "45Sc", "quadrupole_coupling_size_MHz": 6.76, "highest_NQR_line_MHz": 1.35}, "Sc2": {"Vzz_1e21_V_per_m2": -1.83, "asymmetry": 0.54, "Vzz_axis": "along c", "isotope": "45Sc", "quadrupole_coupling_size_MHz": 9.73, "highest_NQR_line_MHz": 2.02}, "Zr": {"Vzz_1e21_V_per_m2": 4.64, "asymmetry": 0.95, "isotope": "91Zr", "quadrupole_coupling_size_MHz": 19.8, "highest_NQR_line_MHz": 5.27}}}, "structure": {"cell": {"a": 5.123, "b": 3.274, "c": 12.416}, "sites": [["Y", "2a", 0, 0, 0], ["Sc", "2a", 0, 0, 0.2554], ["Sc", "2b", 0.5, 0, 0.3814], ["Zr", "2b", 0.5, 0, 0.6568]], "relaxed_in": "r²SCAN", "starting_structure": "a calculated one from the Alexandria database"}, "ground_state": {"method": "r²SCAN", "program": "dft", "energy_above_hull_meV_per_atom": 92, "magnetic_order": "none"}, "notes_on_the_results": {"notes": ["At Y and Zr, a coarser mesh of k-points may change the gradient by up to a quarter, or by 0.04 × 10²¹ V/m² where it is small.", "Where the asymmetry is near 1, Vzz's sign and axis say little."]}, "run_times": {"this_property": ["r²SCAN single point with electric field gradients, 2 runs (4 atoms): 25 s (3,888 k-points) and 57 s (9,504 k-points) on 16 vCPUs (Intel Xeon)."]}}